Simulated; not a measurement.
{"formula": "CaMg(AsO4)F", "space_group": "C2/c", "property": "point defect", "of": {"defect": "La on Ca's site"}, "method": {"name": "r²SCAN supercell at one k-point, searched from several starting structures in PBEsol, corrected for its size, and set against HSE06's band edges", "program": "VASP 6.6.1, with our DFT code for the band edges and the permittivity, and pydefect 0.10.1 for the correction", "known_error": "Twenty donors' levels were 0.15 eV from measured ones on average, but the seven deeper than 0.1 eV were 0.4 off and the worst 1.4; formation energies were 0.5 eV off for Schottky and Frenkel pairs, nearly all in halides, and a like calculation of neutral oxygen vacancies was 0.8 eV off."}, "notes": ["Charges from +1 to −1 were calculated, in a supercell of 80 atoms whose images lie 10.0 Å apart. There, at one mean-value k-point, away from Γ, VASP relaxed nine defect structures with PBEsol, and then, with r²SCAN, the best at each charge that the defect held. A relaxation stops, often at its first step in the second functional, once it is predicted to gain under 4 meV more in the first or 8 meV in the second, and that gain is counted. One that runs out of steps may have up to 50 meV left. The size correction (after Kumagai and Oba) uses a static permittivity of 7.9 to 15.1 by axis.", "Where La has a partly filled d or f shell, its levels are less sure, since r²SCAN misplaces such a shell.", "The remaining notes are on the crystal's structure and ground state.", "The gap in r²SCAN is typically 20 to 30% too narrow, by our tests."], "caution": "Some of these results are doubtful; see the notes after them.", "values": {"host_band_gap_eV": 6.32, "stable_charges": null, "transition_levels": [{"charges": "+1/0", "above_valence_band_eV": null, "below_conduction_band_eV": null}, {"charges": "0/-1", "above_valence_band_eV": null, "below_conduction_band_eV": null}], "formation_energy_with_fermi_level_at_valence_band_top_eV": {"+1": -3.5, "0": null, "-1": 6.77}, "formation_energy_with_fermi_level_in_mid_gap_eV": -0.34, "growth_for_these_energies": {"favours_the_defect": "most", "chemical_potentials_from_elements_at_0_K_eV": {"La": -6.19, "Ca": -4.84}, "in_equilibrium_with": ["solid MgF₂ from the Materials Project", "solid MgO from the Materials Project", "solid LaAsO₃ from the Materials Project", "solid LaAsO₄ from the Materials Project"]}, "unpaired_electrons": {"+1": 0, "0": 1, "-1": 0}}, "structure": {"cell": {"a": 6.698, "b": 8.944, "c": 7.066, "beta": 113.42}, "sites": [["Ca", "4e", 0, 0.3322, 0.25], ["Mg", "4a", 0, 0, 0], ["As", "4e", 0, 0.6787, 0.25], ["O", "8f", 0.1133, 0.2151, 0.6203], ["O", "8f", 0.179, 0.438, 0.9231], ["F", "4e", 0, 0.0818, 0.25]], "relaxed_in": "r²SCAN", "starting_structure": "a measured one from the Crystallography Open Database"}, "ground_state": {"method": "r²SCAN", "program": "our DFT code", "energy_above_hull_meV_per_atom": 0, "magnetic_order": "none"}, "notes_on_the_results": {"notes": ["Aligned by the mean electrostatic potential, HSE06's valence-band top lies 0.83 eV below r²SCAN's, and its conduction-band bottom 0.39 eV above r²SCAN's, whose gap is 5.10 eV with the supercell's settings. Unless it is said below, a deep level stays put while those edges move, so its depth changes by that edge's shift.", "The charges' crossing (+1/−1) lies 5.14 eV above the valence-band top.", "At a charge of +1, it has 1 F at 2.36 Å and 6 O at 2.46 to 2.63 Å, where Ca had 1 F at 2.24 Å and 6 O at 2.42 to 2.63 Å. At a charge of −1, it has 5 O at 2.14 to 2.69 Å and 1 F at 2.44 Å, where Ca had 1 F at 2.24 Å and 6 O at 2.42 to 2.63 Å (of which 1 O is now 2.91 Å away), and one O atom has moved 0.9 Å off its site. At a charge of 0 the defect has the localised electron. 30% of its orbital is on one As, with 59% in all on three O nearby. The As's 4 bonds to O, of 1.70 Å, lengthen by between 0.06 and 0.20 Å. The As moves 0.23 Å relative to those neighbours.", "The following capture's numbers are only for information, and aren't settled, since the energy of one of its two charges isn't. At a charge of 0 the defect can capture a hole from the valence-band top, which frees 4.76 eV. The atoms then move, by 4.0 amu^½ Å in mass-weighted distance, and give 2.47 eV to phonons, so the emission peaks at 2.29 eV. Of that relaxation, 0.45 eV is the correction for the cell's size, mostly for the ions' polarisation beyond it. The motion and its forces are only those within the cell. By the forces that set off that motion, the phonons' mean energy is 58 meV, and so the Huang–Rhys factor is 43. That makes the band 0.89 eV wide at half its height in the cold, and 0.99 eV at 300 K. The two states' parabolas cross 0.53 eV up, which is the classical barrier to capture without light. Any error in HSE06's gap passes into these energies.", "At a charge of 0 the electron is loosely trapped. In our tests such ones came out up to 1.1 eV deeper than in HSE06, so that charge's energy and levels aren't settled.", "These numbers aren't settled, and are only for information. The charges that came out stable are +1, 0 and −1. With the Fermi level at the valence-band top, the formation energy came out at 1.26 eV at a charge of 0. A localised carrier's energy is from an orbital of the distorted cell without it, and moves with its band edge from r²SCAN to HSE06. Counted from the valence-band top, the runs put the level (+1/0) at 4.76 eV and the level (0/−1) at 5.51 eV.", "F₂ and O₂ are taken as no richer than at 1000 K and 1 bar, and all else is at 0 K. With the Fermi level less than 3.50 eV above the valence-band top its energy is below zero, so it would form until it had pushed the Fermi level back.", "Only the nearest neighbours are listed, so longer bonds may be left out. HSE06 often makes so wide a gap too narrow, by a few tenths of an eV or, in the widest, by over 2 eV, so levels may lie further from one edge or both than is given, and one just inside the true gap may be missed. The edges' error also passes into the formation energies of charged states, and of those with a shallow or localised carrier."]}, "run_times": {"this_property": ["Our DFT code, r²SCAN single point (16 atoms, 48 k-points): 9 s on 4 vCPUs (AMD EPYC).", "Our DFT code, HSE06 single point (16 atoms, 30 k-points): 32 s on 16 vCPUs (AMD EPYC).", "Our DFT code, r²SCAN single point with band energies (16 atoms, 120 k-points, bands at 4 k-points): 16 s on 4 vCPUs (AMD EPYC).", "Our DFT code, r²SCAN DFPT Γ-point phonons, permittivity and Born charges with their ground state (16 atoms, 48 k-points, further k-points of its own for the field's response): 23 s on 16 vCPUs (AMD EPYC).", "pydefect, finite-size charge corrections, 16 runs: 2 to 4 s each on 4 vCPUs, summing to 39 s.", "Its runs, timed or not, include those on the perfect crystal, and any on an element, but not those behind its hull of competing phases."]}}